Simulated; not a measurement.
{"formula": "NaVI4", "space_group": "P-1", "property": "effective masses", "method": {"name": "r²SCAN+U+rVV10 without spin–orbit coupling or phonons, as the bare bands' conductivity masses, averaged over each edge's carriers at 300 K", "program": "The DFT code and BoltzTraP2 26.3.1"}, "notes": ["The layers lie in the ac plane.", "A carrier's mass is the harmonic mean over directions.", "The distance to the next band is the least at one k-point, among the states within 0.1 eV of the edge.", "A density-of-states mass is that of one band with both spins which would hold as many carriers.", "The moments are held in their order, which a real crystal may have lost at 300 K. Another order, even of nearly the same energy, can halve or double a heavy mass.", "These masses can depend strongly on the U, and with the same U two codes differed by a quarter in one of our tests. Real carriers in such a crystal may hop as small polarons, which are left out.", "Coordinates of k are in the reciprocal axes of the conventional cell.", "The remaining notes are on the crystal's structure and ground state.", "In our tests on five chlorides and bromides, the gap in r²SCAN with a U was up to 1.5 eV too narrow.", "With spin–orbit coupling a gap in r²SCAN+U+rVV10 is usually too narrow, so it needn't be nearer the real one than the gap without.", "r²SCAN+U+rVV10 can choose the wrong magnetic order, or give one to a crystal that really has none.", "With a U, an order of the d orbitals can distort a crystal far more than it really does."], "caution": "Some of these results are doubtful; see the notes after them.", "values": {"electron_mass_mₑ": 4.2, "electron_masses_by_direction_mₑ": {"at 19° from [1−10]": 2.3, "at 2° from [11−1]": 5.9, "at 20° from [111]": 8.2}, "electron_mass_within_layers_mₑ": 4.6, "electron_density_of_states_mass_mₑ": 3.9, "effective_density_of_conduction_states_at_300_K_per_cm3": 1.9e+20, "conduction_bottom_at": "near k = (0.34, 0.38, 0.36)", "distance_to_the_next_conduction_band_of_its_spin_eV": 0.86, "distance_to_the_conduction_bottom_of_the_other_spin_eV": 1.46, "hole_mass_mₑ": 1.2, "hole_masses_by_direction_mₑ": {"along a": 0.45, "normal to the ac plane": 3.0, "along c": 31}, "hole_mass_within_layers_mₑ": 0.88, "hole_density_of_states_mass_mₑ": 2.0, "effective_density_of_valence_states_at_300_K_per_cm3": 7.1e+19, "valence_top_at": "zone-boundary point k = (0, 0, 0.5)", "distance_to_the_next_valence_band_of_its_spin_eV": 0.07, "distance_to_the_valence_top_of_the_other_spin_eV": 0.08}, "structure": {"cell": {"a": 4.103, "b": 6.697, "c": 7.598, "alpha": 87.46, "beta": 89.98, "gamma": 89.01}, "sites": [["Na", "1a", 0, 0, 0], ["V", "1f", 0.5, 0, 0.5], ["I", "2i", 0.0007, 0.2358, 0.6395], ["I", "2i", 0.4921, 0.2539, 0.2031]], "relaxed_in": "r²SCAN+U+rVV10 (U = 1 eV on V)", "starting_structure": "a calculated one from the Alexandria database"}, "ground_state": {"method": "r²SCAN+U+rVV10", "program": "dft", "energy_above_hull_meV_per_atom": 40, "magnetic_order": "ferromagnetic", "kind_of_order_is_decided_in_this_method": false}, "notes_on_the_results": {"notes": ["Spin–orbit coupling, which is left out, takes much of r²SCAN+U+rVV10's gap, so the real masses may be far from these, and even several times lighter.", "HSE06 puts the conduction bottom near k = (0.4, 0.5, 0.4), so the electrons' masses may differ from these.", "The gap of these bands, 0.59 eV, is well under HSE06's, 1.38, but HSE06 can overstate the gaps of such compounds, so either may be the nearer.", "The real crystal may be a metal, without these band edges.", "The remaining notes are on the crystal's structure and ground state.", "The crystal's relaxation began in space group P2/m with 6 atoms in the primitive cell, and didn't keep that symmetry.", "The magnetic order is undecided, since the lowest states are too close to rank with confidence."], "on_the_method": {"known_error": "We have no test on magnets or on bands as narrow as its electrons', whose masses depend strongly on the functional and the U, and whose real carriers often hop as small polarons."}}, "run_times": {"this_property": ["r²SCAN+U+rVV10 single point with band energies, 6 runs (6 atoms, 192 k-points, spin-polarised): from 11 s (bands at 267 k-points) to 43 s (bands at 320 k-points) on 16 vCPUs, summing to 2.5 min.", "BoltzTraP2, band interpolation and Boltzmann transport (6 atoms, 7 bands, 651 irreducible k-points): 11 s on 4 vCPUs (AMD EPYC).", "Together these used 40 vCPU-minutes."]}}